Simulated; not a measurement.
{"formula": "Sc2WCo5B2", "space_group": "P4/mbm", "property": "magnetic ground state among collinear orders", "method": {"name": "r²SCAN", "program": "dft", "known_error": "On metals of V to Ni other than oxides and halides in our tests, it told rightly whether a magnet has a net moment or is an antiferromagnet in 82 of 96, made strong magnets' net moments 14% too large on average, and gave moments to 13 of 22 that have no magnetic order. Its competing phases and elements may have used any of our builds. Put on one zero, their energies agreed within 0.13 meV per atom in nine of ten, but about one magnetic run in fifty ended in another state."}, "notes": ["The moments are spins alone, and a site's is that within a sphere whose radius is about 0.4 of its atom's shortest bond.", "A label such as Co1 counts that element's sites, in the structure's order.", "The values with spin–orbit coupling rest on a further run, with no atom moved and the spins started along c. All the others leave it out.", "The polarisation is averaged over about 0.1 eV.", "Moments that are too large can reverse the polarisation's sign, as they do in iron.", "r²SCAN puts the magnetic metals Cr, Fe and Co too low in energy beside many of their compounds, so one that has been made can seem unstable, most of all where that element is among its competing phases.", "In our tests r²SCAN made most magnetic metals' net moments too large, a few by over half. A weak moment can be several times too large, and even a large one may not be real."], "caution": "Some of these results are doubtful; see the notes after them.", "values": {"magnetic_order": "ferromagnetic", "kind_of_order_is_decided_in_this_method": false, "net_moment_μB_per_formula_unit": 3.09, "magnetisation_T": 0.31, "site_moments_μB": {"Sc": -0.19, "W": 0.19, "Co1": 0.48, "Co2": 0.9, "B": -0.05}, "spin_polarisation_at_fermi_level_percent": 77, "with_spin_orbit": {"sizes_of_spin_moments_μB": {"Sc": 0.19, "W": 0.19, "Co": {"from": 0.49, "to": 0.89}}, "net_spin_moment_μB_per_formula_unit": 3.09}, "without_it_on_the_same_k_points": {"sizes_of_spin_moments_μB": {"Sc": 0.19, "W": 0.2, "Co": {"from": 0.49, "to": 0.9}}, "net_spin_moment_μB_per_formula_unit": 3.1}, "list_of_orders": [{"order": "parallel spins", "energy_meV_per_magnetic_atom": 0}, {"order": "spins opposed in half of the Co1–Co2 pairs at 2.52 Å", "energy_meV_per_magnetic_atom": 1.3}, {"order": "spins opposed in all of the Co1–Co2 pairs at 2.52 Å", "energy_meV_per_magnetic_atom": 2.7}, {"order": "spins opposed in 1/8 of the Co1–Co2 pairs at 2.52 Å", "energy_meV_per_magnetic_atom": 10.3}]}, "structure": {"cell": {"a": 8.886, "c": 2.917}, "sites": [["Sc", "4g", 0.1766, 0.6766, 0], ["W", "2a", 0, 0, 0], ["Co", "2c", 0, 0.5, 0.5], ["Co", "8j", 0.0675, 0.2242, 0.5], ["B", "4g", 0.3822, 0.8822, 0]], "relaxed_in": "r²SCAN", "starting_structure": "a calculated one from the Alexandria database"}, "ground_state": {"method": "r²SCAN", "program": "dft", "energy_above_hull_meV_per_atom": 27}, "notes_on_the_results": {"notes": ["By their coarse meshes of k-points, the list's energies can be several meV off.", "The magnetic order is undecided, since the lowest states are too close to rank with confidence. One of them has a net moment of 2.7 μB per formula unit, and the values are for another.", "This is the lowest state found from 80 collinear starts. The list's distances and energies, per Co, are from rougher runs with fewer k-points, on the structure relaxed from parallel spins. The list leaves out further states, from +11.6 up."]}}